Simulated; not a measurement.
{"formula": "Sc6Co5Ga", "space_group": "Immm", "property": "magnetocrystalline anisotropy and orbital moments", "method": {"name": "r²SCAN with spin–orbit coupling, in the projected form, by second variation, summed by tetrahedra", "program": "dft", "known_error": "On 20 ferromagnetic metals in our tests, given their measured structures and orders, it had the measured easy direction for 16 and the anisotropy constant within a factor of two for 10, but another order can reverse its sign. r²SCAN has no unique form for spins that can tilt. On 60 random magnets with small cells, in the DFT code but with smearing, older PAW data and coarser k-meshes, the spin–orbit part in its multicollinear form, which we trust less, differed from the projected form's by a median of 21%, and had the other sign for 6. In the projected form, second variation came within 10% of self-consistent runs for 56 of the 58 of those that had both."}, "notes": ["The anisotropy is for 0 K, and includes the dipolar energy. We haven't tested the orbital moments against measurements.", "An element's sites are numbered as they come in the structure.", "The remaining notes are on the crystal's structure and ground state.", "r²SCAN puts the magnetic metals Cr, Fe and Co too low in energy beside many of their compounds, so one that has been made can seem unstable, most of all where that element is among its competing phases.", "r²SCAN can give a metal moments that are too large, or that the real one lacks, and can choose the wrong order."], "values": {"anisotropy_constant_MJ_per_m3": 0.022, "anisotropy_energy_meV_per_magnetic_atom": 0.0054, "easy_axis": "a", "hard_axis": "b", "direction_is_clear_of_the_k_point_error": true, "spin_magnetisation_T": 0.18, "orbital_moments_μB": {"spins along a": {"Sc1": -0.006, "Sc2": -0.007, "Co1": 0.053, "Co2": 0.049, "Co3": 0.054}, "spins along c": {"Sc1": -0.005, "Sc2": -0.008, "Co1": 0.053, "Co2": 0.047, "Co3": 0.053}}}, "structure": {"cell": {"a": 4.508, "b": 6.43, "c": 13.508}, "sites": [["Sc", "4g", 0, 0.2339, 0], ["Sc", "8l", 0, 0.2576, 0.3282], ["Co", "2b", 0, 0.5, 0.5], ["Co", "4i", 0, 0, 0.1663], ["Co", "4j", 0.5, 0, 0.3376], ["Ga", "2c", 0.5, 0.5, 0]], "relaxed_in": "r²SCAN", "starting_structure": "a calculated one from the Alexandria database"}, "ground_state": {"method": "r²SCAN", "program": "dft", "energy_above_hull_meV_per_atom": 13, "magnetic_order": "ferromagnetic"}, "notes_on_the_results": {"notes": ["Spin–orbit coupling is added to the collinear state by second variation. In r²SCAN the spin moments within atomic spheres are Sc1 −0.28, Sc2 −0.31, Co1 1.40, Co2 1.34, Co3 1.47 μB. The magnetic atoms are taken to be those of Co1, Co2 and Co3.", "The easiest direction is a. Spins along c cost 0.0054 meV per magnetic atom more, and along b, the hardest, 0.0101. The barrier between the first two is K = 0.0221 MJ/m³, to within about 0.0023 from the k-points and how they are summed.", "In meV per magnetic atom, the energy along c less that along a is made of +0.0059 from spin–orbit coupling in second variation with smearing, −0.0006 from removing the smearing and +0.0000 from the dipolar fields between the atoms (without a sample's shape). Half the change in each element's spin–orbit energy is Sc +0.0023, Co +0.0012, Ga +0.0026. That splits what two elements cause together equally between them, and would add up to the first part if second order were exact.", "Orbital moments are means over a site's atoms, projected on orthogonalised (Löwdin) atomic orbitals, in second variation, and positive where parallel to the atom's spin.", "The anisotropy field 2|K|/M would be 0.313 T and the hardness 0.94, but no field, magnetic hardness or energy product is given as a value where μ₀M is under 0.2 T.", "The dipolar part is summed over the spin density of the run without spin–orbit coupling. It leaves out each atom's field on itself, taking an atom to be all the points that lie nearest to it. With touching spheres as the atoms, it would be +0.0001 meV per magnetic atom, in place of +0.0000.", "In its projected form, r²SCAN sees the spin density only along the direction that is being tested, so a tilt of the spins away from that direction has no exchange field.", "The finest k-mesh has 1,944 points. The directions' energies are summed on it by tetrahedra, which have no smearing but converge more slowly with the k-mesh. The density, the spin and orbital moments and the elements' shares have a Gaussian smearing of 0.1 eV. The PAW data and the cutoff, of 561 eV, are the defaults of the DFT code."]}, "run_times": {"this_property": ["r²SCAN single point (12 atoms, 243 k-points, spin-polarised): 17 s on 8 vCPUs (Intel Xeon).", "NumPy and SciPy, dipolar sum over the spin density: 4 s on 8 vCPUs (Intel Xeon).", "r²SCAN single point with force-theorem magnetic anisotropy, continued from the converged state (12 atoms, 243 k-points, 1,944-point k-mesh for the non-self-consistent bands, spin-polarised): 2.7 min on 8 vCPUs (Intel Xeon).", "Together these used 24 vCPU-minutes."]}}